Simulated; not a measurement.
{"formula": "Ca2Mn(PO4)2·2H2O", "space_group": "P-1", "property": "relaxed structure and formation energy", "method": {"name": "r²SCAN+U (U = 1.7 eV on Mn)", "program": "dft", "known_error": "On oxides and halides with a U in our tests, it missed measured formation enthalpies by 0.03 eV per atom and volumes by 1% on average. Its competing phases and elements may have used any of our builds. Put on one zero, their energies agreed within 0.13 meV per atom in nine of ten, but about one magnetic run in fifty ended in another state."}, "notes": ["A learned potential took the relaxation's first steps, and DFT finished it. No distortion of lower symmetry was looked for, except any that an order of spins or orbitals brings, so the crystal may be unstable against one.", "The hull is built from a list of measured and predicted phases of these elements, in the same method. Most of those were relaxed by a learned potential and then loosely by DFT, which in a few left the potential's cell as it was.", "The energies of the metals with a U, and of O₂, F₂ and Cl₂, each have a shift that is fitted to measured formation enthalpies.", "The formation energy leaves out zero-point energy, which matters with so much hydrogen.", "A label such as H1 counts that element's sites, in the structure's order.", "Our list of phases has no other structure of this formula, so none was compared.", "Its gap is called direct or indirect in the zone of the magnetic cell, which is twice as large as the crystal's primitive cell and folds its bands.", "In our tests on oxides of divalent Mn or Ni, the gap in r²SCAN with a U was mostly too narrow, by up to 1.8 eV.", "r²SCAN+U can choose the wrong magnetic order, or give one to a crystal that really has none."], "values": {"formation_energy_eV_per_atom": -2.392, "energy_above_hull_meV_per_atom": 0, "band_gap_eV": 4.74, "gap_is_direct": false, "least_direct_gap_eV": 4.77, "density_g_per_cm3": 3.11, "volume_Å3_per_atom": 10.14, "magnetic_order": "antiferromagnetic", "kind_of_order_is_decided_in_this_method": true, "net_moment_μB_per_formula_unit": 0.0, "dimensions_of_bonding": 3, "is_polar": false, "nearest_neighbours_Å": {"H–O": 0.99, "P–O": 1.52, "Mn–O": 2.14, "Ca–O": 2.33}, "neighbours": {"Ca": "8 O at 2.33 to 2.70 Å", "Mn": "6 O (2 at 2.14, 2 at 2.19 and 2 at 2.28 Å) [MnO₆ octahedron, angles 84 to 96°]", "H1 and H2": "1 O at 0.99 to 1.00 Å, facing 1 O at 1.65 to 1.72 Å (O–H···O 165 to 167°)", "P": "4 O (1 at 1.52, 1 at 1.55 and 2 at 1.56 Å)", "O1": "2 H at 0.99 and 1.00 Å (106° apart), 1 Mn at 2.19 Å and 1 Ca at 2.43 Å", "O2 and O5": "1 P at 1.56 Å, 1 Mn at 2.14 to 2.28 Å and 2 Ca at 2.47 to 2.70 Å", "O3": "1 P at 1.55 Å and 2 Ca at 2.45 and 2.47 Å", "O4": "1 P at 1.52 Å and 1 Ca at 2.33 Å"}, "shortest_distances_of_other_pairs_Å": {"Ca–Mn": 3.53, "Ca–Ca": 3.95}, "lowest_mixture_of_other_formulas": [{"formula": "Ca5(PO4)3(OH)", "space_group": "P6_3", "share_of_atoms": 0.463, "formation_energy_eV_per_atom": -3.139, "structure_is_from": "the Materials Project"}, {"formula": "Mn5(HPO4)2(PO4)2·4H2O", "space_group": "C2/c", "share_of_atoms": 0.41, "formation_energy_eV_per_atom": -1.94, "structure_is_from": "the Materials Project"}, {"formula": "H2O", "space_group": "Cmc2_1", "share_of_atoms": 0.126, "formation_energy_eV_per_atom": -1.094, "structure_is_from": "the Materials Project"}], "energy_above_that_mixture_meV_per_atom": -4}, "measured": ["Measured: density 3.095 g/cm³ (fairfieldite, single crystal, X-ray density, X-ray diffraction).", "Measured: density 3.095 g/cm³ (fairfieldite, single crystal, calculated from X-ray cell)."], "structure": {"cell": {"a": 5.506, "b": 5.793, "c": 6.558, "alpha": 90.2, "beta": 102.48, "gamma": 108.78}, "sites": [["Ca", "2i", 0.3354, 0.602, 0.2327], ["Mn", "1a", 0, 0, 0], ["H", "2i", 0.0801, 0.282, 0.6569], ["H", "2i", 0.1901, 0.929, 0.4361], ["P", "2i", 0.3514, 0.7529, 0.7672], ["O", "2i", 0.0684, 0.8426, 0.302], ["O", "2i", 0.1207, 0.6922, 0.8814], ["O", "2i", 0.3033, 0.5434, 0.5997], ["O", "2i", 0.3851, 0.9967, 0.6721], ["O", "2i", 0.3974, 0.2472, 0.0686]], "relaxed_in": "r²SCAN+U (U = 1.7 eV on Mn)", "before_relaxation": {"source": "a calculated one from the Materials Project", "space_group": "P-1", "cell": {"a": 5.573, "b": 5.848, "c": 6.64, "alpha": 90.15, "beta": 102.48, "gamma": 108.8}, "sites": [["Ca", "2i", 0.3351, 0.6029, 0.2338], ["Mn", "1a", 0, 0, 0], ["H", "2i", 0.0807, 0.284, 0.6576], ["H", "2i", 0.1891, 0.9291, 0.4368], ["P", "2i", 0.3517, 0.753, 0.7672], ["O", "2i", 0.0682, 0.8423, 0.3022], ["O", "2i", 0.1231, 0.6931, 0.8826], ["O", "2i", 0.3024, 0.5416, 0.6016], ["O", "2i", 0.383, 0.9954, 0.6702], ["O", "2i", 0.3966, 0.2461, 0.0708]]}}, "notes_on_the_results": {"notes": ["Through its 8 O, Ca shares edges with 3 Ca, 2 Mn and 2 P, and corners with 1 Mn and 3 P. Through its 6 O, Mn shares edges with 4 Ca, and corners with 2 Ca and 4 P. Through its 4 O, P shares edges with 2 Ca, and corners with 3 Ca and 2 Mn.", "The formation energy is relative to fcc Ca, Mn's fitted energy, H₂ molecules, black P (measured enthalpies usually start from red P or else from white P, which lies higher) and O₂'s fitted energy.", "The relaxed crystal is itself among the listed phases, one from the Materials Project, and the Materials Project or the COD lists a sample in its space group.", "Occupations of the d shells' natural orbitals, out of 1 for each spin, with U = 1.7 eV on Mn: Mn, majority 1.00 × 3, 0.99 × 2 and minority 0.09, 0.07, 0.02 × 2, 0.01."]}, "run_times": {"relaxation_and_ground_state": ["The learned potential PET-OMat, first guess at the structure, which DFT may not use (19 atoms): 7 s on 4 vCPUs (Intel Xeon).", "r²SCAN+U single point, 15 runs (spin-polarised): from 6 s (19 atoms, 48 k-points) to 31 s (38 atoms, 120 k-points) on 16 vCPUs (AMD EPYC), summing to 3.1 min.", "r²SCAN+U relaxation (19 atoms, 48 k-points, spin-polarised, 6 steps): 15 s on 16 vCPUs (AMD EPYC).", "r²SCAN+U single point with band energies, 2 runs (38 atoms, 120 k-points, spin-polarised): 47 s (bands at 45 k-points) and 66 s (bands at 107 k-points) on 16 vCPUs (AMD EPYC).", "Together these used 84 vCPU-minutes."]}}